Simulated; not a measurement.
{"material": "amorphous SiO₂/largely crystalline HfO₂ with an oxide layer of 50% La and 50% Ta", "family": "dipole layers between amorphous silica and largely crystalline hafnia", "design": {"dopant": "La", "codopant": "Ta", "share": 50}, "added_cations_1e14_per_cm2": {"La": 3.63, "Ta": 3.63}, "method": "Learned potentials made this structure. NEP89 quenched the two films, and PET-MAD relaxed them, and then, with every mass set to 25 u, melted the middle of the stack at 5000 K, held it at 3200 K for 4.5 ps, cooled it to 1400 K in 9 ps and then to 100 K, and relaxed it. r²SCAN at 500 eV (PAW, Γ point, dipole correction) then relaxed it for up to 12 steps, towards 0.12 eV/Å. Atoms tagged 0 stayed where the potentials put them, and those tagged 2 moved as one body. The undoped stacks' and crystalline oxides' values were calculated beforehand in the DFT code, with the same PAW files. A threshold shift is the vacuum step of a blank, which is the same stack with a layer of HfO₂, less this stack's.", "check_against_measurements": "This method missed its check: for six elements, differences between mean shifts were 0.32 V off, where 0.25 was allowed and predicting no change gives 0.44. That supports a large change's direction, and not its size. The other quantities are unchecked.", "limits": "There is no silicon channel, gate metal or fixed charge, and the layer was put at the interface by hand. The potentials have no explicit long-range electrostatics. PET-MAD's energies favour large dipoles more than r²SCAN's do, so it probably exaggerates differences between layers. The slab's free faces can set its gap. The melt's height is fixed by an assumed volume for each oxide, which the added thickness mostly repeats.", "note": "This is one small glass. Its step scatters from glass to glass by 0.6 to 1.2 V, depending on the layer, so only the mean of many is a prediction. A state's shares are as the DFT code divides it among the atoms, and another division would give other shares.", "zero_of_the_shifts": "The blank only adds HfO₂ to HfO₂, which should shift nothing, yet its vacuum step lies 0.26 ± 0.05 V from that of the stack with no layer, for an unknown cause. So the zero of these shifts is unsure by about that much, and those from the blank were mostly more negative than the measured ones.", "threshold_shift_of_all_cells_V": {"mean": -0.384, "standard_error": 0.066, "cells": 128, "mean_from_the_stack_with_no_layer": -0.119}, "r2SCAN": {"vacuum_step_hafnia_less_silica_eV": -0.863, "slab_gap_eV": 3.836, "highest_filled_state_shares": {"O": 0.94, "Si": 0.0, "Hf": 0.03, "Ta": 0.0, "La": 0.03}, "lowest_empty_state_shares": {"O": 0.34, "Si": 0.0, "Hf": 0.07, "Ta": 0.51, "La": 0.08}, "threshold_shift_V": -0.637, "largest_force_left_eV_per_angstrom": 0.06, "dopants": {"La": {"effective_coordination_number": 4.58, "oxygen_bond_angstrom": 2.356, "share_of_its_oxygens_on_Si": 0.06, "share_of_its_oxygens_on_Hf": 0.88}, "Ta": {"effective_coordination_number": 5.43, "oxygen_bond_angstrom": 1.973, "share_of_its_oxygens_on_Si": 0.05, "share_of_its_oxygens_on_Hf": 0.85}}, "Si_O_Si_bridges": 44, "oxygens_on_one_Si": 8, "O_O_bonds": 0}, "structure_from_the_learned_potentials": {"cell_angstrom": [10.5, 10.5, 30.0], "elements": "O Si O O O O Si O O O Si O O O Si O O Si O Si O Si O O O Si O Si Si O Si Si O O O O Si O O O O O Si O O O O O Si Si Si Si O O O O O O O O Si O O Si Si Si O O Si O Si O O Hf O Hf Hf Hf Hf O Hf O Hf Hf O O Hf O Hf O Hf O Hf O O Hf O O O Hf O Hf O O O O O O O O O O Hf O O O O O O O O O O O Hf Hf Hf O Hf O O Hf O O O O Hf O Hf O Hf O O O Ta O Ta La O O O Ta O O O La O La O O O O La O Ta O O O", "tags": "010100001001101001000101011101000010001111011110110101011011111010010011112211221221121212112222111112212221122121222111122212211112121112222121111111111111111111111111", "positions_angstrom": [[2.121, 7.28, 5.383], [6.35, 9.467, 9.84], [10.264, 1.556, 8.118], [5.908, 6.437, 16.106], [2.691, 8.242, 7.872], [8.355, 8.876, 6.937], [4.831, 10.38, 6.266], [0.05, 10.174, 6.157], [8.131, 1.868, 11.152], [6.27, 8.581, 8.505], [0.687, 0.964, 6.894], [1.381, 7.147, 10.008], [1.495, 2.79, 10.062], [10.127, 7.461, 5.754], [1.092, 9.186, 12.273], [0.096, 8.623, 8.169], [5.405, 4.219, 6.532], [5.555, 4.832, 10.201], [1.073, 3.748, 7.722], [0.381, 2.865, 8.877], [3.674, 9.359, 5.688], [9.094, 3.157, 11.206], [3.021, 3.514, 5.859], [7.762, 9.014, 10.482], [0.8, 4.905, 5.399], [5.211, 1.23, 13.338], [4.308, 0.081, 12.662], [8.062, 7.926, 14.172], [0.868, 6.426, 5.966], [5.719, 2.086, 12.042], [1.425, 3.586, 6.147], [3.498, 0.993, 8.489], [4.831, 1.484, 5.792], [4.603, 10.494, 7.859], [6.364, 0.617, 9.804], [6.742, 6.724, 6.775], [9.913, 8.779, 6.707], [4.023, 2.496, 8.091], [3.508, 0.748, 10.084], [0.886, 5.042, 11.523], [0.943, 10.082, 13.571], [8.407, 4.339, 12.034], [6.857, 8.356, 7.019], [4.293, 4.611, 11.163], [1.059, 7.533, 12.597], [9.606, 3.529, 9.7], [6.538, 5.801, 11.128], [1.055, 6.288, 7.585], [0.579, 6.61, 11.31], [7.232, 5.323, 12.512], [1.317, 7.613, 8.475], [8.992, 8.579, 11.392], [0.813, 2.128, 5.744], [10.338, 9.475, 11.236], [2.126, 0.716, 7.636], [2.444, 9.34, 11.421], [10.381, 2.696, 12.108], [6.137, 9.443, 6.023], [6.315, 3.378, 9.915], [9.484, 7.02, 11.146], [3.826, 10.088, 11.198], [8.94, 2.054, 17.479], [6.178, 1.716, 17.988], [5.452, 5.758, 7.146], [6.584, 1.966, 10.664], [3.242, 7.932, 6.354], [4.287, 6.706, 6.539], [5.006, 9.105, 10.67], [4.372, 2.923, 6.548], [5.309, 5.519, 8.752], [1.26, 3.43, 11.555], [7.813, 6.413, 13.566], [9.777, 4.416, 18.696], [4.047, 4.062, 13.099], [2.528, 3.383, 22.596], [4.278, 4.797, 23.082], [4.102, 6.098, 19.168], [9.685, 3.282, 20.448], [4.278, 10.044, 23.096], [6.032, 5.909, 22.802], [7.991, 5.865, 19.036], [9.527, 3.379, 22.6], [0.778, 4.794, 23.082], [2.609, 8.718, 20.516], [9.375, 9.906, 18.878], [2.528, 0.657, 22.8], [9.38, 8.636, 20.517], [4.277, 8.67, 24.567], [9.535, 8.669, 17.017], [7.774, 3.422, 24.555], [6.268, 8.478, 16.822], [2.456, 4.497, 18.858], [9.529, 2.128, 24.184], [2.527, 8.631, 22.612], [4.274, 3.425, 24.553], [0.779, 10.042, 23.096], [8.19, 1.874, 20.011], [4.368, 9.9, 20.869], [0.814, 2.159, 19.859], [0.946, 5.94, 18.56], [8.504, 3.826, 15.064], [7.78, 4.795, 23.086], [0.778, 6.229, 24.613], [3.926, 1.984, 19.905], [4.279, 0.986, 24.612], [6.025, 3.384, 22.598], [6.026, 8.632, 22.612], [8.019, 4.574, 20.769], [4.123, 4.602, 20.893], [0.779, 0.985, 24.614], [0.781, 3.423, 24.553], [0.642, 7.617, 17.407], [2.528, 7.376, 24.191], [0.762, 4.528, 21.001], [7.784, 6.228, 24.616], [9.528, 0.652, 22.804], [6.03, 0.657, 22.802], [7.725, 9.684, 21.087], [5.981, 5.239, 19.01], [7.935, 4.926, 17.143], [0.738, 9.444, 20.96], [9.529, 5.907, 22.798], [9.526, 8.628, 22.611], [4.278, 6.23, 24.611], [4.391, 0.349, 18.77], [7.777, 10.042, 23.098], [6.028, 2.133, 24.183], [7.914, 7.574, 17.75], [2.471, 3.345, 20.444], [7.768, 10.043, 16.864], [5.01, 10.085, 16.808], [2.529, 2.133, 24.182], [4.437, 7.389, 20.828], [2.527, 5.909, 22.797], [4.292, 2.274, 14.222], [2.631, 9.904, 18.859], [5.151, 1.574, 16.135], [7.778, 0.983, 24.617], [9.53, 7.375, 24.191], [0.778, 8.67, 24.567], [6.03, 7.378, 24.193], [5.621, 3.592, 16.155], [7.774, 8.669, 24.569], [3.245, 5.411, 14.147], [6.737, 4.89, 15.597], [2.162, 6.954, 19.831], [7.891, 0.759, 18.412], [9.846, 0.896, 14.44], [0.459, 5.135, 16.549], [6.157, 4.602, 13.546], [7.443, 7.326, 20.425], [9.616, 3.775, 16.59], [6.758, 8.5, 14.858], [6.27, 0.854, 14.478], [6.315, 10.062, 19.172], [6.003, 3.211, 20.174], [0.328, 2.492, 15.842], [1.998, 6.653, 15.498], [3.043, 6.429, 17.407], [3.467, 1.535, 17.225], [9.32, 7.848, 15.182], [0.029, 10.265, 16.259], [1.193, 1.056, 17.754], [2.42, 3.072, 12.539], [5.988, 8.547, 20.451], [9.826, 6.881, 19.603], [8.518, 8.868, 12.923], [5.264, 7.873, 18.632]]}, "structure_after_r2SCAN": {"cell_angstrom": [10.5, 10.5, 30.0], "elements": "O Si O O O O Si O O O Si O O O Si O O Si O Si O Si O O O Si O Si Si O Si Si O O O O Si O O O O O Si O O O O O Si Si Si Si O O O O O O O O Si O O Si Si Si O O Si O Si O O Hf O Hf Hf Hf Hf O Hf O Hf Hf O O Hf O Hf O Hf O Hf O O Hf O O O Hf O Hf O O O O O O O O O O Hf O O O O O O O O O O O Hf Hf Hf O Hf O O Hf O O O O Hf O Hf O Hf O O O Ta O Ta La O O O Ta O O O La O La O O O O La O Ta O O O", "tags": "010100001001101001000101011101000010001111011110110101011011111010010011112211221221121212112222111112212221122121222111122212211112121112222121111111111111111111111111", "positions_angstrom": [[2.121, 7.28, 5.383], [6.457, 9.52, 9.792], [10.264, 1.556, 8.118], [6.144, 6.416, 15.994], [2.691, 8.242, 7.872], [8.355, 8.876, 6.937], [4.831, 10.38, 6.266], [0.05, 10.174, 6.157], [8.159, 1.868, 11.157], [6.27, 8.581, 8.505], [0.687, 0.964, 6.894], [1.423, 7.108, 9.984], [1.512, 2.76, 10.042], [10.127, 7.461, 5.754], [1.207, 9.134, 12.177], [0.096, 8.623, 8.169], [5.405, 4.219, 6.532], [5.616, 4.826, 10.171], [1.073, 3.748, 7.722], [0.381, 2.865, 8.877], [3.674, 9.359, 5.688], [9.14, 3.141, 11.199], [3.021, 3.514, 5.859], [7.914, 9.08, 10.329], [0.8, 4.905, 5.399], [5.251, 1.211, 13.255], [4.252, 0.088, 12.676], [8.131, 7.957, 14.044], [0.868, 6.426, 5.966], [5.701, 2.023, 11.912], [1.425, 3.586, 6.147], [3.498, 0.993, 8.489], [4.831, 1.484, 5.792], [4.603, 10.494, 7.859], [6.472, 0.66, 9.662], [6.742, 6.724, 6.775], [9.913, 8.779, 6.707], [4.023, 2.496, 8.091], [3.532, 0.727, 10.079], [0.897, 5.008, 11.487], [1.087, 10.073, 13.439], [8.494, 4.359, 11.985], [6.857, 8.356, 7.019], [4.358, 4.581, 11.118], [1.103, 7.498, 12.55], [9.618, 3.531, 9.688], [6.605, 5.809, 11.062], [1.055, 6.288, 7.585], [0.607, 6.573, 11.275], [7.307, 5.332, 12.438], [1.317, 7.613, 8.475], [9.095, 8.596, 11.28], [0.813, 2.128, 5.744], [10.47, 9.443, 11.128], [2.126, 0.716, 7.636], [2.58, 9.196, 11.34], [10.428, 2.657, 12.085], [6.137, 9.443, 6.023], [6.405, 3.398, 9.859], [9.529, 7.017, 11.072], [3.896, 10.072, 11.186], [9.092, 2.003, 17.27], [6.348, 1.657, 17.873], [5.452, 5.758, 7.146], [6.641, 1.974, 10.585], [3.242, 7.932, 6.354], [4.287, 6.706, 6.539], [5.181, 9.198, 10.728], [4.372, 2.923, 6.548], [5.309, 5.519, 8.752], [1.304, 3.406, 11.537], [7.895, 6.436, 13.461], [10.01, 4.325, 18.51], [4.131, 4.048, 13.042], [2.725, 3.304, 22.419], [4.475, 4.718, 22.905], [4.285, 6.028, 19.025], [9.895, 3.219, 20.285], [4.474, 9.965, 22.918], [6.229, 5.83, 22.625], [8.185, 5.815, 18.893], [9.724, 3.3, 22.423], [0.974, 4.716, 22.905], [2.796, 8.646, 20.344], [9.572, 9.865, 18.708], [2.724, 0.578, 22.622], [9.57, 8.578, 20.346], [4.474, 8.592, 24.39], [9.714, 8.629, 16.881], [7.971, 3.343, 24.378], [6.458, 8.46, 16.716], [2.657, 4.429, 18.692], [9.726, 2.05, 24.007], [2.724, 8.552, 22.435], [4.471, 3.346, 24.376], [0.976, 9.964, 22.918], [8.395, 1.82, 19.829], [4.575, 9.835, 20.687], [1.012, 2.088, 19.716], [1.149, 5.868, 18.394], [8.692, 3.856, 14.905], [7.977, 4.716, 22.908], [0.974, 6.15, 24.436], [4.119, 1.918, 19.754], [4.475, 0.907, 24.435], [6.222, 3.306, 22.421], [6.222, 8.553, 22.435], [8.231, 4.512, 20.589], [4.31, 4.541, 20.72], [0.975, 0.906, 24.437], [0.978, 3.344, 24.376], [0.806, 7.558, 17.251], [2.725, 7.297, 24.014], [0.96, 4.464, 20.822], [7.98, 6.15, 24.439], [9.724, 0.573, 22.627], [6.227, 0.578, 22.625], [7.915, 9.63, 20.9], [6.179, 5.188, 18.863], [8.144, 4.891, 17.013], [0.929, 9.373, 20.784], [9.726, 5.828, 22.621], [9.723, 8.55, 22.434], [4.475, 6.151, 24.434], [4.581, 0.271, 18.626], [7.973, 9.964, 22.92], [6.225, 2.054, 24.006], [8.1, 7.558, 17.633], [2.676, 3.274, 20.28], [7.976, 10.016, 16.664], [5.168, 10.044, 16.673], [2.726, 2.054, 24.004], [4.621, 7.322, 20.677], [2.724, 5.83, 22.62], [4.391, 2.28, 14.165], [2.825, 9.825, 18.684], [5.31, 1.559, 16.027], [7.975, 0.905, 24.44], [9.726, 7.296, 24.014], [0.975, 8.591, 24.39], [6.227, 7.299, 24.016], [5.81, 3.562, 16.054], [7.97, 8.59, 24.392], [3.4, 5.465, 14.02], [6.928, 4.853, 15.481], [2.348, 6.887, 19.674], [8.087, 0.715, 18.239], [9.965, 0.841, 14.372], [0.655, 5.117, 16.364], [6.259, 4.571, 13.458], [7.638, 7.262, 20.276], [9.826, 3.766, 16.427], [6.819, 8.521, 14.719], [6.366, 0.834, 14.334], [6.53, 9.95, 18.95], [6.2, 3.161, 20.002], [0.512, 2.45, 15.701], [2.207, 6.768, 15.372], [3.212, 6.387, 17.274], [3.643, 1.498, 17.099], [9.4, 7.896, 15.033], [0.246, 10.204, 16.131], [1.391, 1.009, 17.616], [2.475, 3.081, 12.515], [6.181, 8.477, 20.285], [10.021, 6.816, 19.443], [8.579, 8.904, 12.791], [5.425, 7.808, 18.485]]}, "run_times": ["melt and quench of 2 cells with the learned potential PET-MAD, 64 runs (168 atoms): 2,310 to 6,753 s each on 4 vCPUs (AMD EPYC, Intel Xeon).", "r²SCAN relaxation, 128 runs (168 atoms): 128 to 709 s each on 16 vCPUs (AMD EPYC, Intel Xeon).", "HSE06 single point, 4 runs (168 atoms): 451 to 754 s each on 16 vCPUs (AMD EPYC)."]}